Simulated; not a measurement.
{"formula": "BaPd2AuP", "space_group": "P4/nmm", "property": "optical response and colour of a metal", "method": {"name": "r²SCAN", "program": "dft", "known_error": "In our tests on 21 metals, its reflectance near 633 nm missed the measured one by 4 percentage points in the median, but by 19 to 28 in copper, TiN and AuAl₂, and in an earlier test by 38 in VN."}, "notes": ["The spectrum is that of independent particles, without local fields or spin–orbit coupling. The free electrons' damping isn't calculated, but taken as 0.1 eV. The transitions between bands are smeared by 0.1 eV, and their lifetimes, which would smooth peaks and dips, are left out.", "A reflectance is a flat surface's at normal incidence, and the colour is that of its mirror reflection in daylight. They and ε are means over polarisations. The film is free-standing and has that mean ε, and the sunlight is AM1.5G. The sphere is far smaller than the wavelength, and a value for a range is a mean over photon energy.", "r²SCAN puts the filled d bands of Au too high, so any transitions from them begin too low, in a true metal by some tenths of an eV.", "The lowest plasmon is taken as the first energy at which ε₁ rises through zero with an ε₂ under 2, or under 5 if that zero is sharp. The strongest peak of energy loss can lie far higher. Over 8 eV ε₁ often grazes zero, so the plasmon can be many eV wide, and another zero could have counted. Its energy hasn't been tested against measurement."], "values": {"unscreened_plasma_energy_of_free_electrons_eV": 2.62, "least_unscreened_plasma_energy_over_polarisations_eV": 1.97, "polarisation_of_plasmon_and_onset": "along c", "lowest_plasmon_eV": 11.42, "interband_onset_eV": null, "reflectance_percent": {"450 nm": 40, "550 nm": 48, "633 nm": 49, "650 nm": 48}, "permittivity_at_633_nm": {"ε1": 3.0, "ε2": 16}, "interband_ε2": {"0.5 eV": 36, "0.75 eV": 28, "1 eV": 20, "1.25 eV": 16, "1.5 eV": 15, "2 eV": 15, "3 eV": 9.9, "5 eV": 4.7}, "colour_CIELAB": {"L*": 75, "a*": -1, "b*": 7, "C*": 8}, "sunlight_absorbed_by_an_opaque_piece_percent": 52, "daylight_through_a_10_nm_film_percent": 31, "width_of_hyperbolic_range_eV": 0.0, "absorption_of_a_small_sphere_in_water_um2_per_um3": {"400 to 700 nm": 18, "700 to 1350 nm": 6.9}, "mean_interband_ε2_from_800_to_2500_nm": 22}, "structure": {"origin_choice": 2, "cell": {"a": 6.217, "c": 5.346}, "sites": [["Ba", "2a", 0.75, 0.25, 0], ["Pd", "4e", 0, 0, 0.5], ["Au", "2c", 0.25, 0.25, 0.1578], ["P", "2c", 0.25, 0.25, 0.6966]], "relaxed_in": "r²SCAN", "starting_structure": "a calculated one, made by putting other elements into a structure from the Materials Project or the Crystallography Open Database and relaxing it with the learned potential PET-OMat"}, "ground_state": {"method": "r²SCAN", "program": "dft", "energy_above_hull_meV_per_atom": 25, "magnetic_order": "none"}, "notes_on_the_results": {"notes": ["The free electrons' plasma energy is 2.62 eV (2.0 across c and 3.6 along c). The plasmon is given for light polarised along c, where the crystal conducts best. That polarisation's ε₁ first rises through zero at 1.04 eV, but with an ε₂ of 15 that is too damped to count as a plasmon. The lowest zero that is sharp, or has little loss, is the plasmon at 11.42 eV.", "For light polarised along c, the ε₂ of the transitions between bands is already over 1 at 0.3 eV, the lowest energy that is looked at, so no onset is given. A clear window, in which it stays under 1 just above the plasmon, is looked for only where the plasmon lies under 5 eV.", "At 633 nm, by axis, ε is 7.9 + 14i across c and −6.9 + 18i along c. Depending on the polarisation, it reflects 43% across c and 61% along c, a contrast of 18 points.", "Between 0.5 and 5 eV, a small sphere of it in water absorbs with its most prominent peak at 4.72 eV, where its cross-section for each volume is 59 μm² per μm³ and ε is 0.69 + 4.4i for the polarisation that absorbs most. The sphere's plasmon needs ε₁ near −3.5 and a small ε₂.", "From 6.60 eV to 8 eV, the highest that is looked at, ε₁ is negative for one polarisation and positive for another, and that is the widest of several such stretches. But to count as hyperbolic it has to be larger in size than ε₂ in both, and no such range is 0.05 eV wide. Within that stretch it comes nearest at 7.41 eV, where ε is 0.60 + 5.0i across c and −0.59 + 4.7i along c."]}, "run_times": {"this_property": ["r²SCAN single point with independent-particle optics (10 atoms, 288 k-points, 162 bands, k·p interpolation between the k-points): 2.1 min on 4 vCPUs (AMD EPYC)."]}}